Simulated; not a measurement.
{"formula": "BaRhPdBi2", "space_group": "P2_1/m", "property": "electric field gradients and quadrupole couplings", "method": {"name": "r²SCAN+rVV10", "program": "our DFT code", "known_error": "In our tests on 74 crystals, 83 quadrupole couplings of various elements lay typically 10% from the measured ones, and within 25% four times in five, though small ones can be far off."}, "notes": ["The gradients are for atoms at rest. Vzz is the tensor's principal value of largest size. A coupling is the size of eQVzz/h, for the isotope's tabulated quadrupole moment Q (Stone, IAEA, INDC(NDS)-0833, 2021, and for Bi arXiv:2503.19488). A site's number counts its element's sites in the structure's order. The gradients are calculated with harder PAW data than usual, which can change the gradients at elements other than Bi by about a tenth.", "Spin–orbit coupling is left out, which can move the gradients at and beside Bi. In our tests it moved some heavy elements' by next to nothing, and Bi's in Bi₂Se₃ by over half.", "The gradient at Pd is what is left of large parts that cancel. In our repeats of gradients over 0.3 × 10²¹ V/m² that passed our other checks, our DFT code's and VASP's sizes differed by over a quarter at 3 of 36 sites of Pd and 12 of 55 of Pt."], "caution": "Some of these results are doubtful; see the notes after them.", "structure": {"cell": {"a": 4.92, "b": 4.872, "c": 10.545, "beta": 91.39}, "sites": [["Ba", "2e", 0.24, 0.25, 0.2451], ["Rh", "2e", 0.2571, 0.25, 0.6184], ["Pd", "2e", 0.8034, 0.25, 0.0012], ["Bi", "2e", 0.2861, 0.25, 0.8748], ["Bi", "2e", 0.7516, 0.25, 0.5006]], "relaxed_in": "r²SCAN+rVV10", "starting_structure": "a calculated one, made by putting other elements into a structure from the Materials Project or the Crystallography Open Database and relaxing it with the learned potential PET-OMat"}, "values": {"sites": {"Ba": {"Vzz_1e21_V_per_m2": 2.12, "asymmetry": 0.43, "isotope": "137Ba", "quadrupole_coupling_size_MHz": 12.1, "highest_NQR_line_MHz": 6.23}, "Rh": {"Vzz_1e21_V_per_m2": 1.3, "asymmetry": 0.9}, "Pd": {"Vzz_1e21_V_per_m2": 3.99, "asymmetry": 0.55, "isotope": "105Pd", "quadrupole_coupling_size_MHz": 63.7, "highest_NQR_line_MHz": 18.1}, "Bi1": {"Vzz_1e21_V_per_m2": 8.36, "asymmetry": 0.96, "Vzz_axis": "at 33° to its shortest bond (to Rh)", "isotope": "209Bi", "quadrupole_coupling_size_MHz": 85.3, "highest_NQR_line_MHz": 13.1}, "Bi2": {"Vzz_1e21_V_per_m2": -34.3, "asymmetry": 0.17, "Vzz_axis": "along c", "isotope": "209Bi", "quadrupole_coupling_size_MHz": 350, "highest_NQR_line_MHz": 58.2}}}, "ground_state": {"method": "r²SCAN+rVV10", "program": "our DFT code", "energy_above_hull_meV_per_atom": 0, "magnetic_order": "none"}, "notes_on_the_results": {"notes": ["By Löwdin's projections, Bi1's p orbital along the axis of Vzz holds 1.10 electrons, and the two across it 1.14 each on average; Bi2's p orbital along the axis of Vzz holds 1.20 electrons, and the two across it 1.01 each on average. These counts move charge from anions to cations, so they compare only between sites with like neighbours, and to about 0.03 electron. In our tests an imbalance of under 0.2 electron followed the gradient poorly.", "At Ba, Rh and Pd, a coarser mesh of k-points may change the gradient by up to a quarter, or by 0.04 × 10²¹ V/m² where it is small.", "Where the asymmetry is near 1, Vzz's sign and axis say little."]}, "run_times": {"this_property": ["Our DFT code, r²SCAN+rVV10 single point with electric field gradients, 2 runs (10 atoms, 800 eV cutoff): 74 s (726 k-points) and 2.0 min (1,584 k-points) on 16 vCPUs (AMD EPYC).", "Our DFT code, r²SCAN+rVV10 single point (10 atoms, 360 k-points): 23 s on 16 vCPUs (AMD EPYC).", "Together these used 58 vCPU-minutes."]}}